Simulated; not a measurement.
{"formula": "Y2PtGeSi", "space_group": "C2/m", "property": "orbital make-up of the electronic states", "method": {"name": "r²SCAN, with Löwdin's projections of the states", "program": "our DFT code", "known_error": "In our tests on 61 crystals, our DFT code and VASP agreed within 0.05 eV on a centre and 1 point on a share nine times in ten, but another choice of orbitals often changes a share by 10 to 60% of itself, and typically moves a centre by 0.1 eV, or by 0.3 for an early metal's d and 0.7 for a metal's p."}, "notes": ["Our DFT code projects the states on free atoms' orbitals, made orthogonal by Löwdin's method, and our own script averages over energy, so counts and shares are approximate.", "A shell's centre is the mean energy of the middle 80% of its filled states, over all its element's atoms, and its marks are the means around their 10% and 90% points. Its count includes its share of the bonds, so a formally empty shell has one too.", "Energies are from the Fermi level, and states are counted down to −12 eV, or −17 for Y 4d, Ge 4s, Ge 4p and Si 3p. A shell may have gaps between its marks, so its centre is a mean and needn't be a level. Weight in a distant band can pull a mark far out, and the centre too.", "Densities of states are of both spins, and are converged to about 5%, except beside narrow peaks and in dips. Those at the Fermi level are averaged over about 0.1 eV, so beside a steep edge they take in its tail.", "The rest of the states lies in shells that aren't named, such as most elements' outer s, or in no orbital, as between the atoms. Most metals' empty p shells aren't projected on, so their neighbours' counts and shares take in part of that weight.", "The d shell of Y is wide enough to take in part of the neighbours' states, so its weight in the filled states and at the Fermi level can be too high.", "These states are calculated without spin–orbit coupling, which would split Pt 5d."], "caution": "The crystal's structure or ground state is in some doubt; see the notes after the results.", "structure": {"cell": {"a": 10.414, "b": 4.281, "c": 10.345, "beta": 118.06}, "sites": [["Y", "4i", 0.0125, 0, 0.3297], ["Y", "4i", 0.1894, 0, 0.1112], ["Pt", "4i", 0.264, 0, 0.6523], ["Ge", "4i", 0.4795, 0, 0.1155], ["Si", "4i", 0.3608, 0, 0.4424]], "relaxed_in": "r²SCAN", "starting_structure": "a calculated one from the Open Quantum Materials Database"}, "values": {"filled_shells": {"Y 4d": {"electrons_per_atom": 2.1, "centre_eV": -2.63, "lower_mark_eV": -7.5, "upper_mark_eV": -0.3}, "Pt 5d": {"electrons_per_atom": 8.9, "centre_eV": -4.02, "lower_mark_eV": -5.5, "upper_mark_eV": -2.1}, "Ge 4s": {"electrons_per_atom": 1.3, "centre_eV": -8.99, "lower_mark_eV": -10.4, "upper_mark_eV": -5.5}, "Ge 4p": {"electrons_per_atom": 3.1, "centre_eV": -2.83, "lower_mark_eV": -5.5, "upper_mark_eV": -1.2}, "Si 3p": {"electrons_per_atom": 3.0, "centre_eV": -3.54, "lower_mark_eV": -6.4, "upper_mark_eV": -0.8}}, "states_at_the_fermi_level_per_eV_per_atom": 0.54, "mean_states_per_eV_per_atom_in_ranges_from_the_fermi_level": {"−1.5 to 0 eV": 0.45, "−0.3 to 0 eV": 0.5, "0 to 0.3 eV": 0.48, "0 to 1.5 eV": 0.44}, "shares_at_the_fermi_level_percent": {"Y 4d": 62, "Si 3p": 10, "Pt 5d": 10, "Ge 4p": 7, "Ge 4s": 1, "the rest": 9}, "states_at_the_fermi_level_per_eV_per_atom_of_its_element": {"Y 4d": 0.85, "Pt 5d": 0.28, "Ge 4s": 0.016, "Ge 4p": 0.19, "Si 3p": 0.28}}, "ground_state": {"method": "r²SCAN", "program": "our DFT code", "energy_above_hull_meV_per_atom": 25, "magnetic_order": "ferromagnetic"}, "notes_on_the_results": {"notes": ["Within 1.5 eV of the Fermi level the density of states, per eV and atom and averaged over about 0.1 eV, is highest (0.63) at the lower end of that range. Within 1.5 eV of the Fermi level it is lowest (0.24) at +0.80 eV.", "The remaining notes are on the crystal's structure and ground state.", "DFT often gives a metal weak moments that the real one lacks, so this one's may not be real."]}, "run_times": {"this_property": ["Our DFT code, r²SCAN single point with density of states (10 atoms, 9×9×9 k-mesh, 17×17×17 k-mesh for the density of states, spin-polarised): 4.3 min on 16 vCPUs (AMD EPYC)."]}}